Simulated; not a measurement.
{"formula": "Mg2Ir2Ga", "space_group": "Immm", "property": "optical response and colour of a metal", "method": {"name": "r²SCAN", "program": "dft", "known_error": "In our tests on 21 metals, its reflectance near 633 nm missed the measured one by 4 percentage points in the median, but by 19 to 28 in copper, TiN and AuAl₂, and in an earlier test by 38 in VN."}, "notes": ["The spectrum is that of independent particles, without local fields or spin–orbit coupling. The free electrons' damping isn't calculated, but taken as 0.1 eV. The transitions between bands are smeared by 0.1 eV, and their lifetimes, which would smooth peaks and dips, are left out.", "A reflectance is a flat surface's at normal incidence, and the colour is that of its mirror reflection in daylight. They and ε are means over polarisations. The film is free-standing and has that mean ε, and the sunlight is AM1.5G. The sphere is far smaller than the wavelength, and a value for a range is a mean over photon energy.", "The lowest plasmon is taken as the first energy at which ε₁ rises through zero with an ε₂ under 2, or under 5 if that zero is sharp. The strongest peak of energy loss can lie far higher. Over 8 eV ε₁ often grazes zero, so the plasmon can be many eV wide, and another zero could have counted. Its energy hasn't been tested against measurement."], "caution": "The crystal's structure or ground state is in some doubt; see the notes after the results.", "values": {"unscreened_plasma_energy_of_free_electrons_eV": 4.42, "least_unscreened_plasma_energy_over_polarisations_eV": 3.15, "polarisation_of_plasmon_and_onset": "along a", "lowest_plasmon_eV": 17.92, "interband_onset_eV": null, "reflectance_percent": {"450 nm": 49, "550 nm": 55, "633 nm": 59, "650 nm": 59}, "permittivity_at_633_nm": {"ε1": -3.9, "ε2": 19}, "interband_ε2": {"0.5 eV": 22, "0.75 eV": 22, "1 eV": 22, "1.25 eV": 26, "1.5 eV": 25, "2 eV": 18, "3 eV": 9.0, "5 eV": 10}, "plasmonic_quality_−ε1/ε2_at_633_nm": 0.21, "colour_CIELAB": {"L*": 79, "a*": 1, "b*": 6, "C*": 6}, "sunlight_absorbed_by_an_opaque_piece_percent": 44, "daylight_through_a_10_nm_film_percent": 28, "width_of_hyperbolic_range_eV": 0.0, "absorption_of_a_small_sphere_in_water_um2_per_um3": {"400 to 700 nm": 20, "700 to 1350 nm": 4.7}, "mean_interband_ε2_from_800_to_2500_nm": 23}, "structure": {"cell": {"a": 3.893, "b": 5.585, "c": 7.757}, "sites": [["Mg", "4i", 0, 0, 0.2988], ["Ir", "4g", 0, 0.2722, 0], ["Ga", "2b", 0, 0.5, 0.5]], "relaxed_in": "r²SCAN", "starting_structure": "a calculated one from the Alexandria database"}, "ground_state": {"method": "r²SCAN", "program": "dft", "energy_above_hull_meV_per_atom": 36, "magnetic_order": "none"}, "notes_on_the_results": {"notes": ["The free electrons' plasma energy is 4.42 eV (5.6 along a, 4.2 along b and 3.2 along c). The plasmon is given for light polarised along a, where the crystal conducts best. That polarisation's ε₁ first rises through zero at 0.90 eV, but with an ε₂ of 23 that is too damped to count as a plasmon. The lowest zero that is sharp, or has little loss, is the plasmon at 17.92 eV.", "Up to 8 eV, the mean ε₂ of the transitions between bands has local peaks of 27 at 1.2 eV and 11 at 5.2 eV. For light polarised along a, the ε₂ of the transitions between bands is already over 1 at 0.3 eV, the lowest energy that is looked at, so no onset is given. A clear window, in which it stays under 1 just above the plasmon, is looked for only where the plasmon lies under 5 eV.", "At 633 nm, by axis, ε is −15 + 21i along a, −3.7 + 14i along b and 7.1 + 22i along c. Depending on the polarisation, it reflects 71% along a, 54% along b and 51% along c, a contrast of 19 points by the unrounded values.", "The absorption of a small sphere of it in water has no strong, clear peak between 0.5 and 5 eV, but rises to 46 μm² per μm³ by 5 eV. The sphere's plasmon needs ε₁ near −3.5 and a small ε₂.", "From 0.72 eV to 2.66 eV, ε₁ is negative for one polarisation and positive for another, and that is the widest of several such stretches. But to count as hyperbolic it has to be larger in size than ε₂ in both, and no such range is 0.05 eV wide. Within that stretch it comes nearest at 1.76 eV, where ε is −17 + 31i along a, −3.9 + 17i along b and 11 + 21i along c.", "The remaining notes are on the crystal's structure and ground state.", "The crystal lies 36 meV per atom above another structure of this formula, one from OQMD in space group P4/mbm."]}, "run_times": {"this_property": ["r²SCAN single point with independent-particle optics (5 atoms, 768 k-points, 384-point k-mesh for the optics, 71 bands, k·p interpolation between the k-points): 69 s on 4 vCPUs (AMD EPYC)."]}}